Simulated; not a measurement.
{"step": "CH2C* → CHC* + H*", "face": "HfN(100)", "about": "Part of a network of reactions for the thermal atomic layer deposition of HfN on itself. The slab was cut from the crystal at rev-vdW-DF2's lattice (a = 4.529 Å), and is 6.9 Å thick, with its lowest 50% of atoms held and Hf and N outermost. In rev-vdW-DF2 it had the lowest surface energy of 6 endings with the film's own formula, of 6 low-index faces that aren't polar, each in its smallest cell. In rev-vdW-DF2's tests of this slab with Cl, CO and an adatom, a finer k-mesh than the energies' moved an energy of adsorption by up to 0.02 eV (1.1%), a wider cell (where the site was the same) by 0.01 eV (0.6%), and more held layers by 0.07 eV (3.0%), where the percentages are of those energies' mean size. Its low work function can bring the program's warning of density in the vacuum, but 7.5 Å more vacuum moved the energies of NH₃, NH₂ and Br by at most 0.001 eV (0.1% of their binding). Vibrations are taken on a rigid slab, so by the reduced mass the stretch of a bond to one of its N, other than H's, can be a quarter or more too low.", "method": "Plane-wave PAW DFT in our DFT code. rev-vdW-DF2 made the structures and vibrations, from starts that learned potentials proposed, and r²SCAN+rVV10, optB88-vdW and RPBE are single points on those structures. optB88-vdW is close kin to rev-vdW-DF2, so their agreement shows little, and RPBE has no dispersion, so it binds large fragments too weakly. A star marks what is adsorbed. Each fragment is alone in its cell on a clean face, where a film that grows is crowded and rough. Energies are electronic, with no zero-point energy unless they say so. The slab is Hf40N40, with its lowest 40 atoms held, in a cell of 1.03 nm² by 25 Å, with a dipole correction. Its k-mesh is 2×2 shifted for structures and 3×3 for energies, which are extrapolated from a Gaussian smearing of 0.2 eV. Each energy had a search for lower electronic states. rev-vdW-DF2's also tested for a magnet, and the other methods have spin only where it found one. Wavenumbers are with the slab held still, so by the reduced mass the stretch of a bond to one of its atoms is too low, by up to about half where that atom is much the lighter. Reactants and products are each at their lowest found, and apart, from runs that aren't among those timed here. Atoms count as bonded within 1.22 times the sum of their covalent radii plus 0.1 Å, and hollows of different stacking aren't told apart.", "search": "The learned potential PET-MAD began 18 scans and 40 guesses with the bonds half made, and refined the lowest, which it also tried at 24 other places. Another learned potential climbed from 32 copies of the lowest tops. DFT tried 2 of the lowest paths, and a lower one may exist. Moves between sites and conformers are taken to be faster than the step. One calculator jumped between all these structures, which is the likely cause of any warning on its trajectory's energy.", "known_errors": ["Against 15 barriers of small molecules on Ru, Rh, Ir and NiAl, derived from measurements (three are those of functionals that match molecular beams, one of them RPBE), the mean absolute error was 0.41 eV (46% of the mean size) in rev-vdW-DF2, 0.50 (55%) in r²SCAN+rVV10, 0.35 (39%) in optB88-vdW and 0.16 (18%) in RPBE. On average rev-vdW-DF2 put the 7 from the gas 0.56 eV (77%) too low, the 5 splittings on the surface 0.29 eV (31%) too low and the 3 recombinations 0.28 eV (22%) too high. In rev-vdW-DF2, 29 differences between them of over 0.2 eV (0.87 on average) were 58% off, and 86% had the right sign. So rev-vdW-DF2 missed our pass mark (0.2 eV and 25%, with differences under 50% off and 85% right in sign). RPBE met it. Trends between faces are barely tested. No measured case had a halogen, a precursor or a large ligand, or was on Mo or a silicide.", "A random 162 steps were searched again on PET-MAD alone, about three times as hard and from another seed. In rev-vdW-DF2 its top was over 0.1 eV lower (about 14% of a typical barrier) in 24, and that much higher in 11. Only 10 of the lower ones were converged saddles that lead to the products, and those were at most 0.5 eV lower.", "As a test of the program alone, VASP made r²SCAN+rVV10 single points on the same structures for 1099 steps of smaller fragments without spin. Its barriers differed from our DFT code's by a mean 0.004 eV (0.6% of their mean size), and by at most 0.03."], "outcome": "The top is a saddle that was converged on DFT's forces, with a negative curvature along its mode. DFT relaxations from its two sides gave the structures before and after it. Those could stop at 0.05 eV/Å, so either may be a shelf and no true minimum.", "top_above_the_reactants_eV": {"rev-vdW-DF2": 0.34, "r²SCAN+rVV10": 0.34, "optB88-vdW": 0.29, "RPBE": 0.29, "range": "0.05 eV, 16% of their mean size (0.05 eV without RPBE)"}, "reaction_energy_eV": {"rev-vdW-DF2": -0.29, "r²SCAN+rVV10": -0.43, "optB88-vdW": -0.42, "RPBE": -0.42, "range": "0.14 eV, 36% of their mean size (0.14 eV without RPBE)", "signs": "agree"}, "rates": {"about": "By transition-state theory, at kT/h over the highest in free energy of the top and the two sides, with no tunnelling, diffusion or count of equivalent paths. Where two fragments meet, a constant is per site, and is to be multiplied by both coverages. The adsorbate's atoms vibrate harmonically on a rigid slab, with imaginary modes and those under 50 cm⁻¹ raised to that, which understates the entropy of what is loosely bound.", "°C": [200, 300, 400], "forward": {"rev-vdW-DF2_zero_point_change_to_the_top_eV": -0.11, "rev-vdW-DF2_prefactor_over_the_top_at_300_°C_per_s": "1.1e+13", "log10_rate_constant_per_s": {"rev-vdW-DF2": [10.4, 11.0, 11.3], "r²SCAN+rVV10": [10.5, 11.0, 11.3], "optB88-vdW": [11.0, 11.5, 11.7], "RPBE": [11.1, 11.5, 11.8], "range": [0.7, 0.5, 0.5], "range_without_RPBE": [0.6, 0.5, 0.4]}}, "backward": {"rev-vdW-DF2_zero_point_change_to_the_top_eV": 0.01, "rev-vdW-DF2_prefactor_over_the_top_at_300_°C_per_s": "7.3e+12", "log10_rate_constant_per_s": {"rev-vdW-DF2": [6.0, 7.2, 8.1], "r²SCAN+rVV10": [4.5, 6.0, 7.0], "optB88-vdW": [5.1, 6.5, 7.4], "RPBE": [5.1, 6.5, 7.5], "range": [1.5, 1.2, 1.1], "range_without_RPBE": [1.5, 1.2, 1.1]}}}, "in_rev-vdW-DF2": {"apart": {"CH2C*": "C to 2 Hf; C to 1 Hf; H to 1 Hf", "CHC*": "C to 2 Hf; C to 1 Hf", "H*": "H to 1 Hf"}, "along_the_path": {"before": {"eV_against_the_top_on_the_structures_mesh": -0.36, "parting_C2–H4_Å": 1.17, "bonded": "C to 2 Hf; C to 1 Hf; H to 1 Hf"}, "top": {"eV_against_the_top_on_the_structures_mesh": 0.0, "parting_C2–H4_Å": 1.73, "bonded": "C to 2 Hf; C to 1 Hf; H to 1 Hf"}, "after": {"eV_against_the_top_on_the_structures_mesh": -0.38, "parting_C2–H4_Å": 2.81, "bonded": "C to 2 Hf; C to 1 Hf; H to 2 Hf"}}, "at_the_top": {"bonds_to_the_slab_Å": {"C1–Hf(s)": [2.26, 2.41], "C2–Hf(s)": [2.48], "H4–Hf(s)": [1.89]}, "own_bonds_Å": {"C1–C2": 1.27, "C2–H3": 1.08}, "bader_charge_e": -1.2, "bader_charges_e": {"C1": -0.55, "C2": -0.38, "H3": 0.09, "H4": -0.36}, "work_function_eV": {"clean": 2.87, "with_it": 3.18}, "d_band_centre_of_the_bonded_atoms_when_clean_eV": 1.44, "largest_move_of_a_slab_atom_Å": 0.43, "wavenumbers_cm-1": "562i 115 234 333 382 472 549 642 968 1557 1725 3213", "structure_Å": "C1 0.00 0.00 1.90; C2 -0.33 0.98 2.64; H3 -0.46 1.37 3.65; H4 -0.83 2.50 1.98; Hf(s) -0.57 1.70 0.29; Hf(s) 0.41 -1.22 0.05"}}, "run_times": ["a search for a fragment's poses with the learned potential PET-MAD (84 atoms): 127 s on 16 vCPUs (AMD EPYC).", "a search for a step's saddles with the learned potential PET-MAD (84 atoms): 894 s on 16 vCPUs (AMD EPYC).", "rev-vdW-DF2 search for a saddle and its ends in our DFT code, with the learned potential PET-MAD choosing the steps (84 atoms): 585 s on 16 vCPUs (AMD EPYC).", "rev-vdW-DF2 relaxation of a slab in our DFT code (80 atoms): 41 s on 16 vCPUs (AMD EPYC).", "rev-vdW-DF2 single point on a slab in our DFT code, with a search for lower electronic states, 3 runs (80 to 84 atoms): 50 to 641 s each on 16 vCPUs (AMD EPYC, Intel Xeon).", "r²SCAN+rVV10 single point on a slab in our DFT code, with a search for lower electronic states, 2 runs (80 to 84 atoms): 185 to 283 s each on 16 vCPUs (AMD EPYC, Intel Xeon).", "optB88-vdW single point on a slab in our DFT code, with a search for lower electronic states, 2 runs (80 to 84 atoms): 68 to 142 s each on 16 vCPUs (AMD EPYC).", "RPBE single point on a slab in our DFT code, with a search for lower electronic states, 2 runs (80 to 84 atoms): 60 to 89 s each on 16 vCPUs (AMD EPYC).", "searches for saddles and their ends with a learned potential, and not DFT (84 atoms): 32 s on one shared H100.", "rev-vdW-DF2 force constants of an adsorbate by finite differences in our DFT code (84 atoms): 799 s on 16 vCPUs (Intel Xeon)."]}